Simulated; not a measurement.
{"formula": "Ba2LaWO6", "space_group": "C2/m", "property": "effective masses", "method": {"name": "r²SCAN+U without spin–orbit coupling or phonons, as the bare bands' conductivity masses, averaged over each edge's carriers at 300 K", "program": "The DFT code and BoltzTraP2 26.3.1"}, "notes": ["A carrier's mass is the harmonic mean over directions.", "The distance to the next band is the least at one k-point, among the states within 0.1 eV of the edge.", "The masses are averaged over magnetic domains.", "Spin–orbit coupling on its heavy atoms can change the masses markedly.", "The moments are held in their order, which a real crystal may have lost at 300 K. Another order, even of nearly the same energy, can halve or double a heavy mass.", "These masses can depend strongly on the U, and with the same U two codes differed by a quarter in one of our tests. Real carriers in such a crystal may hop as small polarons, which are left out.", "The remaining notes are on the crystal's structure and ground state.", "The gap in r²SCAN+U may be too narrow, but a U on Mo or W can also open a gap in a crystal that is really a metal.", "The magnetic orders were compared without spin–orbit coupling, which is strong on W, and can change which is lowest.", "r²SCAN+U can choose the wrong magnetic order, or give one to a crystal that really has none.", "A U can give moments to a compound with one d electron that really has none, as it does the metal SrVO₃, and VO₂, whose ions really pair."], "caution": "Some of these results are doubtful; see the notes after them.", "structure": {"cell": {"a": 10.447, "b": 6.116, "c": 6.171, "beta": 125.48}, "sites": [["Ba", "4i", 0.2473, 0, 0.7378], ["La", "2a", 0, 0, 0], ["W", "2d", 0, 0.5, 0.5], ["O", "4i", 0.2801, 0, 0.2124], ["O", "8j", 0.038, 0.2669, 0.3101]], "relaxed_in": "r²SCAN+U (U = 3 eV on W)", "starting_structure": "a calculated one from the Alexandria database"}, "values": {"electron_mass_mₑ": 0.99, "electron_masses_by_direction_mₑ": {"at 3° from the normal to the bc plane": 0.66, "at 3° from c": 1.3, "along b": 1.3}, "electron_density_of_states_mass_mₑ": 1.8, "effective_density_of_conduction_states_at_300_K_per_cm3": 6.1e+19, "distance_to_the_next_conduction_band_of_its_spin_eV": 0.16, "hole_mass_mₑ": 4.8, "hole_masses_by_direction_mₑ": {"at 14° from c": 3.5, "along b": 3.6, "at 14° from the normal to the bc plane": 17}, "hole_density_of_states_mass_mₑ": 6.2, "effective_density_of_valence_states_at_300_K_per_cm3": 3.8e+20, "distance_to_the_next_valence_band_of_its_spin_eV": 2.33}, "ground_state": {"method": "r²SCAN+U", "program": "dft", "energy_above_hull_meV_per_atom": 29, "magnetic_order": "antiferromagnetic"}, "notes_on_the_results": {"notes": ["The magnetic cell is twice as large as the crystal's primitive cell. That folds the bands, so the next band can be the same one, brought from another wavevector.", "The remaining notes are on the crystal's structure and ground state.", "The lowest calculated mixture of competing phases rests on the fitted energy of W, with which that metal's compounds are usually off by 0.1 eV for each of its atoms, and seldom by over 0.3. Alloys and other metal-rich compounds of W are left out in r²SCAN+U, and one of them might lower the mixture."], "on_the_method": {"known_error": "We have no test on magnets or on bands as narrow as its holes', whose masses depend strongly on the functional and the U, and whose real carriers often hop as small polarons."}}, "run_times": {"this_property": ["r²SCAN+U single point with band energies, 5 runs (20 atoms, 108 k-points, spin-polarised): from 40 s (bands at 85 k-points) to 76 s (bands at 320 k-points) on 16 vCPUs (AMD EPYC), summing to 4.9 min.", "BoltzTraP2, band interpolation and Boltzmann transport (20 atoms, 8 bands, 606 irreducible k-points): 8 s on 4 vCPUs (AMD EPYC).", "Together these used 79 vCPU-minutes."]}}